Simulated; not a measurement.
{"formula": "Sc4Co7Ge6", "space_group": "Im-3m", "property": "surface energy and work function", "of": {"face": "(1 0 0)", "terminations": ["Sc4Co2, with Ge at 0.51 Å beneath it as cut", "Ge, with Co5Ge4 at 1.44 Å beneath it as cut"]}, "method": {"name": "r²SCAN on a slab", "program": "dft", "known_error": "In our r²SCAN tests on four faces of Fe and Ni, work functions were 0.25 to 1.0 eV too low, and Fe's mean surface energy matched measurement; other magnets' are untested."}, "notes": ["Those differ slightly, which adds to the error of any difference between the runs, and can by itself fail a check.", "The surface stress is rough: in our test on one face of a metal, it went from 0.8 to 1.9 N/m with the mesh and the thickness.", "The moments are sizes, for each element's outermost atoms, however deep those lie. Each is within a sphere whose radius is about 0.4 of its atom's shortest bond, so a change in that bond at the face changes the value by that alone.", "The cut breaks 19.7 Sc–Ge (2.80 to 2.81 Å), 13.1 Sc–Co (2.76 Å), 9.8 Co–Ge (2.42 to 2.46 Å) and 6.6 Co–Co (2.76 Å) bonds per nm², for the two new faces together.", "The slab's two sides differ, so its energy and stress are their means, and any pair of numbers is in the order of the terminations.", "The slab is bare and stoichiometric. A learned potential (PET-OMat) chose its cut and starting positions, from which r²SCAN relaxed it, with its middle held. A reconstruction may have been missed, and no other thickness was tried.", "The remaining notes are on the crystal's structure and ground state.", "r²SCAN can give a metal moments that are too large, or that the real one lacks, and can choose the wrong order."], "caution": "Some of these results are doubtful; see the notes after them.", "values": {"mean_surface_energy_J_per_m2": 2.08, "work_function_eV": [3.76, 4.84], "mean_tensile_surface_stress_averaged_over_directions_N_per_m": 1.4, "outer_atoms_move_out_from_slab_middle_A": [{"Co": -0.05, "Sc": -0.1}, {"Ge": -0.21}], "moment_within_spheres_of_topmost_atoms_μB": [{"Co": 1.53}, {"Co": 1.14}], "their_moment_within_spheres_in_the_crystal_μB": [{"Co": 0.82}, {"Co": {"least": 0, "greatest": 0.88}}]}, "structure": {"cell": {"a": 7.806}, "sites": [["Sc", "8c", 0.25, 0.25, 0.25], ["Co", "2a", 0, 0, 0], ["Co", "12d", 0.25, 0, 0.5], ["Ge", "12e", 0.3155, 0, 0]], "relaxed_in": "r²SCAN", "starting_structure": "a calculated one from the Materials Project", "slab": {"atoms": 68, "thickness_A": 15.6, "surface_cell": {"a": 7.8, "b": 7.82, "gamma": 90.0}}}, "ground_state": {"method": "r²SCAN", "program": "dft", "energy_above_hull_meV_per_atom": 0, "magnetic_order": "antiferromagnetic"}, "notes_on_the_results": {"notes": ["The slab was started in the crystal's magnetic order, and no other was tried, but the spins of some Co atoms near a face turned over.", "Another cut of this face gives 2.27 J/m².", "The remaining notes are on the crystal's structure and ground state.", "A non-collinear magnetic order, of which none was calculated, is likely to be lower.", "In its magnetic order, a distortion strains the crystal by up to 0.2%, which is averaged out in the structure that is given."]}, "run_times": {"this_property": ["The learned potential PET-OMat, first guess at the structure, which DFT may not use (34 atoms): 13 s on 4 vCPUs (AMD EPYC).", "The learned potential PET-OMat, screening and relaxations of candidate slabs, 2 runs (at most 96 atoms): 50 s (2 faces) and 50 s (1 face) on 16 vCPUs (AMD EPYC).", "r²SCAN relaxation in a fixed cell (68 atoms, 20 k-points, spin-polarised, cell with vacuum, 4 steps): 2.8 min on one H100 GPU.", "r²SCAN relaxation in a fixed cell (68 atoms, 25 k-points, spin-polarised, cell with vacuum, 5 steps): 2.6 h on 32 vCPUs (AMD EPYC).", "r²SCAN single point, 2 runs (spin-polarised): 2.4 min (34 atoms, 441 k-points) and 11 min (68 atoms, 35 k-points, cell with vacuum) on 16 vCPUs (Intel Xeon).", "r²SCAN single point (34 atoms, 420 k-points, spin-polarised): 9 s on one H100 GPU.", "r²SCAN relaxation in a fixed cell, 2 runs (68 atoms, spin-polarised, cell with vacuum): 12 min (25 k-points, 7 steps) and 30 min (20 k-points, 11 steps) on 16 vCPUs (AMD EPYC).", "r²SCAN single point, 2 runs (68 atoms, spin-polarised, cell with vacuum): 11 min (49 k-points) and 14 min (35 k-points) on 16 vCPUs (AMD EPYC).", "r²SCAN relaxation in a fixed cell, with its SCF unconverged (68 atoms, 25 k-points, spin-polarised, cell with vacuum): 54 min on 16 vCPUs (AMD EPYC).", "r²SCAN single point (68 atoms, 49 k-points, spin-polarised, cell with vacuum): 1.9 min on one H100 GPU.", "Together these used 119 vCPU-hours and 4.9 min of an H100.", "These runs were for 4 cuts of its faces together."]}}